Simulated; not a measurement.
{"material": "amorphous Mg₀.₈Al₀.₂O₁.₁ on SiGe₃", "family": "amorphous insulators on silicon, germanium and other cubic channels", "design": {"channel": "SiGe3", "host": "Mg", "guest": "Al", "share": 0.2, "nitrogen": 0}, "what": "one periodic stack of amorphous Mg₀.₈Al₀.₂O₁.₁ and SiGe₃(001), with two interfaces", "formula": "Al14Mg56Ge64O93Si24", "method": "A stack is periodic, with two abrupt interfaces on SiGe₃(001), and has no native oxide, interlayer, hydrogen or fixed charge. The insulator has just enough extra anions to take the electrons of the faces' cut bonds. The channel is an unstrained, ordered cell of eight atoms, and not a random alloy. The insulator was melted and quenched between the faces by the learned potential PET-MAD, with every mass set to 25 u, under restraints that keep the channel whole, its back bonds free of anions, the anions apart and the film unpolarised. Then r²SCAN relaxed it for up to about eight steps at one k-point, with the channel's inner planes held, and lined up the two sides by the potentials at their atoms. The insulator's edges are medians over 6 cells of the glass alone, which PET-MAD quenched and r²SCAN relaxed. They are from PBE0 with 1/ε∞ of exact exchange, in one snapshot of PET-MAD's zero-point and 300 K vibrations. The channel's edges are HSE06's at r²SCAN's lattice, with the valence edge raised as spin–orbit coupling raises r²SCAN's. The code is our DFT code, but for the channel's lattice and spin–orbit shift and the glass's ε∞, which are VASP's.", "check_against_measurements": {"summary": "This method failed its check, against internal photoemission from one group on 12 channels and photoemission from seven groups on silicon. Between channels, a change in the insulator's conduction edge over the channel's valence edge was 0.68 eV off (root mean square), where 0.5 was allowed and predicting no change gives 0.70. A change of insulator was 0.69 eV off for electrons, against 0.64, and 0.87 for holes, against 0.92. Without silica, both were about twice as far off as predicting no change. Against internal photoemission, the conduction edges of insulators other than silica lay 0.5 eV too low on silicon, on average, and 0.5 eV too high on germanium. Barriers for holes were 0.7 eV too high on average, and Al₂O₃'s and HfO₂'s on silicon 0.9 to 2.3 eV too high. Nine of the alloy channels weren't compared, SiGe among them. The channel's gap, which the barrier for electrons subtracts, is unchecked, as are the density, the permittivity and the bonds.", "properties": {}}, "caveats": ["The potential feels no long-range field, and it sets where the ions near the interface end up, and so the interface's dipole. Melting eight pairs again in r²SCAN moved their mean barriers by up to 0.7 eV, and the standard errors leave that out.", "A stack has a gap if r²SCAN gives it over 0.3 eV at its one k-point. The others are averaged in, and the mean is unsound if they are the majority.", "By our own rule, a cell is partly crystallised if its cations' strongest Bragg peak is over half a perfect crystal's. Glassy ones have 0.15 to 0.4 of it, and some lie between.", "The hybrid's gaps of these glasses can miss those of real films by about 2 eV either way. Silica's is 9.9 eV against a measured 8.9 (Afanas'ev and Stesmans, 2000)."], "this_stack": {"electron_barrier_ev": 1.849, "hole_barrier_ev": 3.402, "r2scan_gap_at_one_k_point_ev": 0.896}, "mean_of_all_stacks": {"electron_barrier_ev": 1.978, "hole_barrier_ev": 3.273, "percent_with_a_gap": 100.0}, "partly_crystallised": false, "strongest_bragg_peak_of_the_cations": 0.207, "mean_atom_of_the_channel_faces": {"bonds_to_insulator_anions": 2.125, "bonds_to_insulator_cations": 0.312, "bonds_along_the_face": 0.0, "share_with_under_four_bonds": 0.0}, "largest_force_left_ev_angstrom": 0.111, "quench_ps": 13.8, "structure_from_learned_potential": {"lattice_angstrom": [[11.229, 0.0, 0.0], [0.0, 11.229, 0.0], [0.0, 0.0, 31.901]], "sites_fractional": [["Ge", 0.9827, 0.9859, 0.4389], ["Ge", 0.2363, 0.2823, 0.4438], ["Ge", 1.0, 0.5263, 0.4327], ["Ge", 0.2213, 0.7278, 0.4461], ["Ge", 0.5121, 0.0309, 0.4374], ["Ge", 0.7314, 0.2416, 0.4293], ["Ge", 0.479, 0.4582, 0.4321], ["Ge", 0.7537, 0.7987, 0.4672], ["Ge", 0.3554, 0.1304, 0.3981], ["Ge", 0.3655, 0.6217, 0.3991], ["Ge", 0.8729, 0.1174, 0.392], ["Ge", 0.8469, 0.6463, 0.3966], ["Si", 0.1237, 0.3913, 0.3927], ["Si", 0.1274, 0.8739, 0.3978], ["Si", 0.6204, 0.372, 0.3852], ["Si", 0.6358, 0.8774, 0.4032], ["Si", 0.2461, 0.997, 0.3537], ["Si", 0.2517, 0.5032, 0.3508], ["Si", 0.7452, 0.9923, 0.3523], ["Si", 0.7522, 0.5032, 0.3508], ["Ge", 0.0028, 0.2532, 0.3525], ["Ge", 0.9976, 0.7495, 0.3536], ["Ge", 0.4894, 0.2416, 0.3501], ["Ge", 0.5045, 0.7518, 0.3577], ["Ge", 0.1264, 0.1236, 0.308], ["Ge", 0.3736, 0.3764, 0.308], ["Ge", 0.1264, 0.6236, 0.308], ["Ge", 0.3736, 0.8764, 0.308], ["Ge", 0.6264, 0.1236, 0.308], ["Ge", 0.8736, 0.3764, 0.308], ["Ge", 0.6264, 0.6236, 0.308], ["Ge", 0.8736, 0.8764, 0.308], ["Ge", 0.0014, 0.9986, 0.263], ["Ge", 0.2486, 0.2514, 0.263], ["Ge", 0.0014, 0.4986, 0.263], ["Ge", 0.2486, 0.7514, 0.263], ["Ge", 0.5014, 0.9986, 0.263], ["Ge", 0.7486, 0.2514, 0.263], ["Ge", 0.5014, 0.4986, 0.263], ["Ge", 0.7486, 0.7514, 0.263], ["Ge", 0.3736, 0.1236, 0.219], ["Ge", 0.3736, 0.6236, 0.219], ["Ge", 0.8736, 0.1236, 0.219], ["Ge", 0.8736, 0.6236, 0.219], ["Si", 0.1264, 0.3764, 0.219], ["Si", 0.1264, 0.8764, 0.219], ["Si", 0.6264, 0.3764, 0.219], ["Si", 0.6264, 0.8764, 0.219], ["Si", 0.2486, 0.9986, 0.176], ["Si", 0.2486, 0.4986, 0.176], ["Si", 0.7486, 0.9986, 0.176], ["Si", 0.7486, 0.4986, 0.176], ["Ge", 0.0014, 0.2514, 0.176], ["Ge", 0.0014, 0.7514, 0.176], ["Ge", 0.5014, 0.2514, 0.176], ["Ge", 0.5014, 0.7514, 0.176], ["Ge", 0.1264, 0.1236, 0.132], ["Ge", 0.3736, 0.3764, 0.132], ["Ge", 0.1264, 0.6236, 0.132], ["Ge", 0.3736, 0.8764, 0.132], ["Ge", 0.6264, 0.1236, 0.132], ["Ge", 0.8736, 0.3764, 0.132], ["Ge", 0.6264, 0.6236, 0.132], ["Ge", 0.8736, 0.8764, 0.132], ["Ge", 0.0091, 0.9952, 0.0835], ["Ge", 0.258, 0.2434, 0.0862], ["Ge", 0.0057, 0.5004, 0.0882], ["Ge", 0.2514, 0.7494, 0.0835], ["Ge", 0.5005, 0.0023, 0.088], ["Ge", 0.7553, 0.2416, 0.0841], ["Ge", 0.5133, 0.493, 0.0859], ["Ge", 0.7533, 0.7478, 0.0871], ["Ge", 0.4027, 0.1382, 0.0402], ["Ge", 0.3894, 0.6194, 0.0427], ["Ge", 0.8802, 0.1144, 0.0368], ["Ge", 0.8856, 0.6252, 0.0431], ["Si", 0.1418, 0.3863, 0.0474], ["Si", 0.145, 0.887, 0.0349], ["Si", 0.6501, 0.3793, 0.0396], ["Si", 0.6361, 0.8857, 0.0474], ["Si", 0.3133, 0.9849, 0.9963], ["Si", 0.2801, 0.4825, 0.0011], ["Si", 0.7558, 0.9754, 0.9946], ["Si", 0.8034, 0.4748, 0.9979], ["Ge", 0.0193, 0.2631, 0.0054], ["Ge", 0.9815, 0.7768, 0.9974], ["Ge", 0.5158, 0.3099, 0.9845], ["Ge", 0.5128, 0.7659, 0.004], ["O", 0.1311, 0.4279, 0.8181], ["Mg", 0.1469, 0.0145, 0.6529], ["O", 0.4259, 0.8101, 0.5652], ["Mg", 0.7369, 0.0324, 0.6625], ["Al", 0.272, 0.4766, 0.7973], ["Mg", 0.5447, 0.3863, 0.7543], ["O", 0.298, 0.0334, 0.9479], ["O", 0.8532, 0.3429, 0.7818], ["Al", 0.0695, 0.126, 0.924], ["Mg", 0.1079, 0.3759, 0.5424], ["O", 0.778, 0.2946, 0.4807], ["O", 0.7682, 0.5376, 0.9542], ["O", 0.9752, 0.7125, 0.9446], ["O", 0.4862, 0.1891, 0.9487], ["Mg", 0.9573, 0.2357, 0.4976], ["O", 0.4991, 0.4695, 0.6233], ["O", 0.788, 0.1474, 0.8548], ["Mg", 0.7467, 0.204, 0.7467], ["O", 0.3453, 0.3475, 0.8945], ["O", 0.7311, 0.3741, 0.6074], ["O", 0.9292, 0.1891, 0.9226], ["O", 0.288, 0.7654, 0.4935], ["Mg", 0.6994, 0.936, 0.7574], ["Mg", 0.0002, 0.8368, 0.8957], ["Mg", 0.2239, 0.1583, 0.7459], ["O", 0.4056, 0.3949, 0.7992], ["Mg", 0.5543, 0.1464, 0.5907], ["O", 0.268, 0.9388, 0.8485], ["Mg", 0.9261, 0.3667, 0.9197], ["O", 0.4858, 0.7029, 0.7374], ["O", 0.0122, 0.5161, 0.563], ["Mg", 0.8168, 0.0664, 0.907], ["Mg", 0.1828, 0.35, 0.8727], ["Mg", 0.4025, 0.4943, 0.9224], ["Mg", 0.9874, 0.5094, 0.8506], ["O", 0.6352, 0.5318, 0.7791], ["Mg", 0.3095, 0.6935, 0.5516], ["O", 0.7337, 0.8031, 0.5931], ["O", 0.9539, 0.5462, 0.7419], ["O", 0.589, 0.2269, 0.7804], ["O", 0.2819, 0.7681, 0.7022], ["O", 0.6166, 0.993, 0.6171], ["O", 0.3726, 0.2234, 0.7158], ["Mg", 0.0775, 0.3094, 0.6676], ["O", 0.8058, 0.6601, 0.493], ["Mg", 0.5026, 0.3182, 0.6679], ["O", 0.3727, 0.3628, 0.463], ["O", 0.0658, 0.8618, 0.6453], ["O", 0.8398, 0.4388, 0.8727], ["O", 0.4317, 0.1931, 0.6309], ["O", 0.0684, 0.9722, 0.9226], ["Mg", 0.1585, 0.865, 0.7341], ["O", 0.9102, 0.3781, 0.983], ["Mg", 0.3106, 0.6586, 0.7504], ["O", 0.3101, 0.9505, 0.6355], ["O", 0.8415, 0.8596, 0.9807], ["Al", 0.2928, 0.3785, 0.7099], ["O", 0.4534, 0.9626, 0.7106], ["O", 0.7522, 0.8817, 0.5166], ["Mg", 0.2681, 0.2468, 0.6146], ["Al", 0.7193, 0.9619, 0.5705], ["O", 0.8028, 0.0534, 0.783], ["Mg", 0.7656, 0.3181, 0.8375], ["O", 0.2436, 0.3845, 0.6559], ["O", 0.1749, 0.1727, 0.885], ["O", 0.2424, 0.499, 0.7438], ["O", 0.6126, 0.154, 0.4526], ["Mg", 0.8999, 0.409, 0.5903], ["Mg", 0.7939, 0.7666, 0.8334], ["O", 0.5545, 0.9789, 0.7937], ["O", 0.5826, 0.4883, 0.4733], ["Al", 0.8948, 0.0466, 0.8262], ["O", 0.2582, 0.5554, 0.9575], ["O", 0.1276, 0.2137, 0.9668], ["O", 0.8354, 0.1672, 0.6452], ["O", 0.9191, 0.3974, 0.6571], ["Mg", 0.8714, 0.5516, 0.6856], ["Mg", 0.64, 0.215, 0.5112], ["O", 0.5411, 0.3125, 0.5506], ["O", 0.6547, 0.5442, 0.5489], ["O", 0.5077, 0.1262, 0.8647], ["Mg", 0.7798, 0.7107, 0.9442], ["O", 0.992, 0.7944, 0.7307], ["Mg", 0.2321, 0.9082, 0.9088], ["Al", 0.5643, 0.7396, 0.9014], ["Mg", 0.0307, 0.3868, 0.7635], ["Mg", 0.7644, 0.4825, 0.4874], ["Mg", 0.4355, 0.2339, 0.8171], ["O", 0.1569, 0.7493, 0.8892], ["O", 0.9112, 0.8533, 0.459], ["Mg", 0.1201, 0.612, 0.9258], ["O", 0.4474, 0.4455, 0.7061], ["O", 0.6731, 0.0671, 0.7161], ["O", 0.6073, 0.3846, 0.8563], ["Al", 0.6013, 0.4293, 0.5833], ["O", 0.2633, 0.3611, 0.5689], ["O", 0.1871, 0.0228, 0.712], ["O", 0.2882, 0.1493, 0.8032], ["Mg", 0.446, 0.8471, 0.5083], ["Al", 0.4351, 0.8146, 0.7015], ["Mg", 0.6924, 0.7684, 0.6515], ["O", 0.716, 0.7098, 0.8859], ["O", 0.0706, 0.4594, 0.902], ["Mg", 0.0538, 0.648, 0.5991], ["Mg", 0.2359, 0.7514, 0.8347], ["O", 0.676, 0.3205, 0.696], ["Mg", 0.3148, 0.4899, 0.6103], ["O", 0.6636, 0.093, 0.5483], ["Mg", 0.5255, 0.5783, 0.674], ["O", 0.9247, 0.6453, 0.8154], ["O", 0.4985, 0.8775, 0.8904], ["Mg", 0.7105, 0.7163, 0.5435], ["O", 0.8805, 0.9929, 0.5775], ["Mg", 0.6779, 0.4969, 0.8996], ["Mg", 0.9782, 0.6294, 0.5149], ["Al", 0.7825, 0.3089, 0.6556], ["Mg", 0.4698, 0.8881, 0.6144], ["Mg", 0.647, 0.1004, 0.822], ["Mg", 0.5169, 0.2858, 0.8953], ["O", 0.1361, 0.2989, 0.7258], ["O", 0.1412, 0.2826, 0.4879], ["O", 0.1559, 0.7359, 0.7803], ["O", 0.4043, 0.8733, 0.9854], ["Mg", 0.4441, 0.9663, 0.8398], ["O", 0.7219, 0.769, 0.7757], ["Mg", 0.2362, 0.7913, 0.6419], ["Al", 0.5363, 0.5885, 0.5135], ["O", 0.6969, 0.0209, 0.9505], ["Al", 0.1902, 0.0788, 0.8379], ["O", 0.1, 0.6288, 0.4632], ["O", 0.9904, 0.7664, 0.5547], ["O", 0.2293, 0.6483, 0.6051], ["Al", 0.0099, 0.6791, 0.7679], ["O", 0.5009, 0.6016, 0.8874], ["O", 0.576, 0.731, 0.4977], ["O", 0.6972, 0.6267, 0.6963], ["Mg", 0.9074, 0.8382, 0.6039], ["O", 0.4014, 0.5489, 0.5352], ["O", 0.0457, 0.0684, 0.8195], ["O", 0.9345, 0.672, 0.6472], ["O", 0.3576, 0.3638, 0.9855], ["O", 0.1106, 0.1704, 0.6292], ["Al", 0.6354, 0.6653, 0.7484], ["O", 0.9656, 0.2745, 0.5574], ["O", 0.3362, 0.6138, 0.8146], ["O", 0.5965, 0.7361, 0.9574], ["Mg", 0.9327, 0.9163, 0.5231], ["Mg", 0.9496, 0.1433, 0.5985], ["O", 0.5546, 0.4097, 0.9417], ["O", 0.5121, 0.7583, 0.6565], ["Mg", 0.5039, 0.5188, 0.8304], ["Mg", 0.3874, 0.3762, 0.5274], ["O", 0.4513, 0.9998, 0.4851], ["Mg", 0.523, 0.0295, 0.923], ["O", 0.8219, 0.8791, 0.6681], ["Mg", 0.5188, 0.0883, 0.7444], ["Mg", 0.3709, 0.0731, 0.6752], ["O", 0.8732, 0.9162, 0.8608], ["Mg", 0.3004, 0.2181, 0.9387], ["Al", 0.9534, 0.8031, 0.679], ["O", 0.9872, 0.0605, 0.4879], ["Mg", 0.8132, 0.514, 0.7811], ["O", 0.9427, 0.4623, 0.4797]]}, "structure_after_r2scan": {"lattice_angstrom": [[11.229, 0.0, 0.0], [0.0, 11.229, 0.0], [0.0, 0.0, 31.901]], "sites_fractional": [["Ge", 0.9729, 0.987, 0.4393], ["Ge", 0.229, 0.2879, 0.4436], ["Ge", 0.9913, 0.5307, 0.4325], ["Ge", 0.2116, 0.7306, 0.4463], ["Ge", 0.5019, 0.0339, 0.4381], ["Ge", 0.7216, 0.243, 0.4305], ["Ge", 0.4721, 0.4595, 0.4326], ["Ge", 0.7416, 0.8046, 0.4675], ["Ge", 0.3482, 0.1325, 0.3981], ["Ge", 0.3588, 0.6229, 0.4002], ["Ge", 0.8663, 0.1212, 0.393], ["Ge", 0.8385, 0.6486, 0.3959], ["Si", 0.1174, 0.3954, 0.3929], ["Si", 0.1206, 0.8767, 0.3985], ["Si", 0.6157, 0.3747, 0.3858], ["Si", 0.6277, 0.8817, 0.4044], ["Si", 0.2434, 0.9962, 0.3533], ["Si", 0.2499, 0.5025, 0.3506], ["Si", 0.7427, 0.9918, 0.3525], ["Si", 0.7513, 0.5027, 0.3503], ["Ge", 0.001, 0.2529, 0.3526], ["Ge", 0.995, 0.7477, 0.3534], ["Ge", 0.4874, 0.2409, 0.3502], ["Ge", 0.5023, 0.751, 0.3578], ["Ge", 0.1264, 0.1236, 0.308], ["Ge", 0.3736, 0.3764, 0.308], ["Ge", 0.1264, 0.6236, 0.308], ["Ge", 0.3736, 0.8764, 0.308], ["Ge", 0.6264, 0.1236, 0.308], ["Ge", 0.8736, 0.3764, 0.308], ["Ge", 0.6264, 0.6236, 0.308], ["Ge", 0.8736, 0.8764, 0.308], ["Ge", 0.0014, 0.9986, 0.263], ["Ge", 0.2486, 0.2514, 0.263], ["Ge", 0.0014, 0.4986, 0.263], ["Ge", 0.2486, 0.7514, 0.263], ["Ge", 0.5014, 0.9986, 0.263], ["Ge", 0.7486, 0.2514, 0.263], ["Ge", 0.5014, 0.4986, 0.263], ["Ge", 0.7486, 0.7514, 0.263], ["Ge", 0.3736, 0.1236, 0.219], ["Ge", 0.3736, 0.6236, 0.219], ["Ge", 0.8736, 0.1236, 0.219], ["Ge", 0.8736, 0.6236, 0.219], ["Si", 0.1264, 0.3764, 0.219], ["Si", 0.1264, 0.8764, 0.219], ["Si", 0.6264, 0.3764, 0.219], ["Si", 0.6264, 0.8764, 0.219], ["Si", 0.2486, 0.9986, 0.176], ["Si", 0.2486, 0.4986, 0.176], ["Si", 0.7486, 0.9986, 0.176], ["Si", 0.7486, 0.4986, 0.176], ["Ge", 0.0014, 0.2514, 0.176], ["Ge", 0.0014, 0.7514, 0.176], ["Ge", 0.5014, 0.2514, 0.176], ["Ge", 0.5014, 0.7514, 0.176], ["Ge", 0.1264, 0.1236, 0.132], ["Ge", 0.3736, 0.3764, 0.132], ["Ge", 0.1264, 0.6236, 0.132], ["Ge", 0.3736, 0.8764, 0.132], ["Ge", 0.6264, 0.1236, 0.132], ["Ge", 0.8736, 0.3764, 0.132], ["Ge", 0.6264, 0.6236, 0.132], ["Ge", 0.8736, 0.8764, 0.132], ["Ge", 0.0056, 0.9965, 0.084], ["Ge", 0.2548, 0.2456, 0.0867], ["Ge", 0.0024, 0.5024, 0.0889], ["Ge", 0.2487, 0.7505, 0.0841], ["Ge", 0.4974, 0.0047, 0.0884], ["Ge", 0.7524, 0.2436, 0.0848], ["Ge", 0.5109, 0.4944, 0.0865], ["Ge", 0.7509, 0.7493, 0.0878], ["Ge", 0.3954, 0.1385, 0.0402], ["Ge", 0.3841, 0.6191, 0.0432], ["Ge", 0.874, 0.1149, 0.0375], ["Ge", 0.8791, 0.6247, 0.0436], ["Si", 0.1348, 0.3862, 0.0478], ["Si", 0.1396, 0.8865, 0.0353], ["Si", 0.644, 0.3788, 0.0401], ["Si", 0.6303, 0.885, 0.0482], ["Si", 0.3058, 0.9842, 0.9975], ["Si", 0.2729, 0.4817, 0.0021], ["Si", 0.7501, 0.9751, 0.9962], ["Si", 0.7961, 0.4754, 0.9988], ["Ge", 0.0113, 0.2632, 0.0066], ["Ge", 0.9745, 0.7761, 0.9986], ["Ge", 0.507, 0.3058, 0.9866], ["Ge", 0.5061, 0.767, 0.0052], ["O", 0.1171, 0.4287, 0.8197], ["Mg", 0.1274, 0.0169, 0.653], ["O", 0.4128, 0.8125, 0.5657], ["Mg", 0.7181, 0.0354, 0.6635], ["Al", 0.2574, 0.4784, 0.7987], ["Mg", 0.5291, 0.3879, 0.7547], ["O", 0.2875, 0.0321, 0.9493], ["O", 0.8384, 0.3468, 0.783], ["Al", 0.0603, 0.1259, 0.9255], ["Mg", 0.0902, 0.3813, 0.5427], ["O", 0.7667, 0.2964, 0.4819], ["O", 0.7598, 0.5374, 0.9552], ["O", 0.9672, 0.7123, 0.9461], ["O", 0.4775, 0.1878, 0.9494], ["Mg", 0.9443, 0.2355, 0.4982], ["O", 0.4787, 0.4727, 0.6241], ["O", 0.7763, 0.1498, 0.8564], ["Mg", 0.7298, 0.2056, 0.7472], ["O", 0.3354, 0.3483, 0.8961], ["O", 0.7129, 0.3806, 0.6088], ["O", 0.9204, 0.1904, 0.9244], ["O", 0.2749, 0.7695, 0.494], ["Mg", 0.6861, 0.9366, 0.7587], ["Mg", 0.9892, 0.8379, 0.8968], ["Mg", 0.2076, 0.161, 0.747], ["O", 0.3905, 0.3963, 0.8007], ["Mg", 0.5347, 0.1506, 0.5917], ["O", 0.2571, 0.9404, 0.8503], ["Mg", 0.9166, 0.3672, 0.9206], ["O", 0.4697, 0.7073, 0.7392], ["O", 0.9932, 0.5207, 0.5634], ["Mg", 0.8098, 0.0665, 0.908], ["Mg", 0.1727, 0.3503, 0.8741], ["Mg", 0.3959, 0.4935, 0.9239], ["Mg", 0.9759, 0.5109, 0.8519], ["O", 0.6196, 0.5337, 0.78], ["Mg", 0.2964, 0.6961, 0.5521], ["O", 0.7144, 0.808, 0.5934], ["O", 0.9381, 0.551, 0.7434], ["O", 0.5738, 0.2281, 0.7815], ["O", 0.2655, 0.7692, 0.7029], ["O", 0.5981, 0.9975, 0.6181], ["O", 0.3551, 0.2279, 0.7167], ["Mg", 0.0585, 0.3109, 0.6693], ["O", 0.7906, 0.6645, 0.4926], ["Mg", 0.4798, 0.319, 0.6696], ["O", 0.366, 0.364, 0.4634], ["O", 0.0472, 0.8636, 0.6463], ["O", 0.8288, 0.4393, 0.8742], ["O", 0.4105, 0.1948, 0.6317], ["O", 0.0571, 0.9721, 0.9244], ["Mg", 0.1426, 0.8689, 0.734], ["O", 0.9019, 0.3782, 0.9842], ["Mg", 0.2945, 0.6608, 0.7516], ["O", 0.2906, 0.9528, 0.6357], ["O", 0.8361, 0.8604, 0.9821], ["Al", 0.274, 0.3817, 0.7113], ["O", 0.4337, 0.9648, 0.7117], ["O", 0.7362, 0.8863, 0.5167], ["Mg", 0.248, 0.2501, 0.6153], ["Al", 0.7005, 0.9666, 0.5712], ["O", 0.7889, 0.0543, 0.7847], ["Mg", 0.753, 0.3205, 0.8385], ["O", 0.224, 0.3875, 0.6573], ["O", 0.1656, 0.1724, 0.8865], ["O", 0.2249, 0.5012, 0.7457], ["O", 0.6013, 0.1576, 0.4532], ["Mg", 0.8819, 0.4126, 0.591], ["Mg", 0.7825, 0.7694, 0.8346], ["O", 0.5415, 0.9797, 0.795], ["O", 0.5733, 0.4894, 0.4743], ["Al", 0.882, 0.0493, 0.8274], ["O", 0.2501, 0.5555, 0.9588], ["O", 0.1192, 0.213, 0.9683], ["O", 0.814, 0.1715, 0.6456], ["O", 0.9005, 0.3993, 0.6586], ["Mg", 0.8547, 0.554, 0.6867], ["Mg", 0.6232, 0.2203, 0.512], ["O", 0.5232, 0.3166, 0.5521], ["O", 0.6374, 0.5487, 0.5501], ["O", 0.4968, 0.1272, 0.8659], ["Mg", 0.7716, 0.7104, 0.9457], ["O", 0.9761, 0.7974, 0.7314], ["Mg", 0.2197, 0.9083, 0.9102], ["Al", 0.5565, 0.7406, 0.9027], ["Mg", 0.0151, 0.3912, 0.7646], ["Mg", 0.7532, 0.4861, 0.4873], ["Mg", 0.4218, 0.2354, 0.8183], ["O", 0.146, 0.7503, 0.8906], ["O", 0.8993, 0.8557, 0.4597], ["Mg", 0.1117, 0.6119, 0.9268], ["O", 0.4284, 0.4495, 0.7073], ["O", 0.6576, 0.0671, 0.7177], ["O", 0.5952, 0.3866, 0.8577], ["Al", 0.5829, 0.4344, 0.5845], ["O", 0.2442, 0.3661, 0.5699], ["O", 0.1722, 0.0271, 0.712], ["O", 0.2749, 0.1499, 0.8042], ["Mg", 0.433, 0.8507, 0.5087], ["Al", 0.4182, 0.8167, 0.7026], ["Mg", 0.6737, 0.7706, 0.6521], ["O", 0.7079, 0.7103, 0.8875], ["O", 0.0604, 0.46, 0.9034], ["Mg", 0.0351, 0.653, 0.5994], ["Mg", 0.2222, 0.7543, 0.8356], ["O", 0.6556, 0.3225, 0.6971], ["Mg", 0.2944, 0.4929, 0.612], ["O", 0.6429, 0.0964, 0.5488], ["Mg", 0.5078, 0.5797, 0.6748], ["O", 0.9141, 0.649, 0.8173], ["O", 0.4918, 0.8787, 0.8919], ["Mg", 0.6926, 0.7216, 0.5434], ["O", 0.8615, 0.9976, 0.5781], ["Mg", 0.6678, 0.4982, 0.9006], ["Mg", 0.9629, 0.6354, 0.5149], ["Al", 0.7623, 0.3131, 0.6567], ["Mg", 0.4515, 0.8923, 0.6152], ["Mg", 0.6351, 0.1018, 0.8228], ["Mg", 0.5077, 0.2861, 0.8967], ["O", 0.1185, 0.301, 0.7272], ["O", 0.1327, 0.2862, 0.4875], ["O", 0.1415, 0.7409, 0.7812], ["O", 0.3978, 0.8738, 0.9865], ["Mg", 0.4336, 0.9672, 0.8417], ["O", 0.7087, 0.7687, 0.777], ["Mg", 0.2186, 0.7934, 0.6427], ["Al", 0.5216, 0.5909, 0.5135], ["O", 0.6908, 0.0211, 0.9522], ["Al", 0.1787, 0.0792, 0.8392], ["O", 0.0883, 0.6342, 0.4632], ["O", 0.9715, 0.7708, 0.5556], ["O", 0.2114, 0.652, 0.6052], ["Al", 0.9956, 0.6836, 0.769], ["O", 0.4923, 0.6027, 0.889], ["O", 0.5602, 0.7329, 0.497], ["O", 0.6793, 0.6291, 0.6973], ["Mg", 0.8875, 0.8428, 0.605], ["O", 0.3851, 0.5519, 0.534], ["O", 0.0336, 0.068, 0.8217], ["O", 0.9158, 0.674, 0.6479], ["O", 0.3492, 0.3632, 0.9869], ["O", 0.0906, 0.1736, 0.63], ["Al", 0.619, 0.6673, 0.7495], ["O", 0.9492, 0.2783, 0.5577], ["O", 0.3208, 0.6153, 0.8163], ["O", 0.5895, 0.7367, 0.9587], ["Mg", 0.9165, 0.9205, 0.5242], ["Mg", 0.9296, 0.1479, 0.5994], ["O", 0.5461, 0.4078, 0.944], ["O", 0.4941, 0.7611, 0.6575], ["Mg", 0.4901, 0.5194, 0.8315], ["Mg", 0.3694, 0.3797, 0.5286], ["O", 0.439, 0.0041, 0.4855], ["Mg", 0.5175, 0.0302, 0.9239], ["O", 0.8034, 0.8809, 0.6686], ["Mg", 0.503, 0.0876, 0.7455], ["Mg", 0.3482, 0.0741, 0.6768], ["O", 0.8607, 0.9194, 0.8627], ["Mg", 0.292, 0.2169, 0.9395], ["Al", 0.9348, 0.8047, 0.6798], ["O", 0.9764, 0.0615, 0.4885], ["Mg", 0.798, 0.518, 0.7824], ["O", 0.9321, 0.4673, 0.4794]]}, "definitions": "The barrier for holes is the channel's valence edge less the insulator's, and that for electrons is the insulator's conduction edge less the channel's. By our own rule, the glass's valence edge passes over one filled level for every 20 anions, which in oxides usually puts it 0.2 to 0.7 eV under the highest, and with nitrogen can put it further. Its conduction edge passes over up to as many empty levels that are spread over fewer than ten atoms.", "run_times": ["r²SCAN and HSE06 on the channel's crystal in our DFT code (8 atoms): 227 s on 16 vCPUs (AMD EPYC).", "melt, quench and vibrations of the glass with PET-MAD, 6 runs (126 atoms): 2,616 to 4,400 s each on 4 vCPUs (AMD EPYC).", "r²SCAN relaxation of the glass in our DFT code, 6 runs (126 atoms): 61 to 354 s each on 16 vCPUs (AMD EPYC, Intel Xeon).", "levels of the glass in our DFT code, once with HSE06 and twice with dielectric-dependent PBE0, 6 runs (126 atoms): 252 to 393 s each on 16 vCPUs (AMD EPYC, Intel Xeon).", "melt and quench of the insulator on the channel with PET-MAD, 10 runs (251 atoms): 642 to 1,968 s each on 16 vCPUs (AMD EPYC, Intel Xeon).", "r²SCAN relaxation of the stack in our DFT code, 10 runs (251 atoms): 176 to 563 s each on 16 vCPUs (AMD EPYC, Intel Xeon)."]}